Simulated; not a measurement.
{"formula": "C6H3N3O2S", "space_group": "P2_1/c", "property": "relaxed structure and formation energy", "method": {"name": "r²SCAN+rVV10", "program": "dft", "known_error": "On molecular and organic crystals with hydrogen in our tests, none with a Hubbard U, it put 14 formation energies 0.1 eV per atom below their measured enthalpies, and made volumes 5% too small, on average. Its competing phases and elements may have used any of our builds. Put on one zero, their energies agreed within 0.13 meV per atom in nine of ten, but about one magnetic run in fifty ended in another state."}, "notes": ["A learned potential took the relaxation's first steps, and DFT finished it. No distortion of lower symmetry was looked for, except any that an order of spins or orbitals brings, so the crystal may be unstable against one.", "The hull is built from a list of measured and predicted phases of these elements, in the same method. Most of those were relaxed by a learned potential and then loosely by DFT, which in a few left the potential's cell as it was.", "The formation energy leaves out zero-point energy, which matters with so much hydrogen.", "The cohesive energy is relative to free atoms, and not to free molecules.", "An organic compound can lie far above the hull and still keep, since its bonds change only over high barriers.", "The groups are judged by their atoms' distances, and leave out bonds to metals.", "A label such as C1 counts that element's sites, in the structure's order.", "The formation energy is relative to graphite, H₂ molecules, O₂ molecules, N₂ molecules and orthorhombic S₈.", "Our list of phases has no other structure of this formula, so none was compared.", "In a crystal of molecules, the gap in r²SCAN+rVV10 was typically 35 to 45% narrower than by G₀W₀ in our tests."], "values": {"formation_energy_eV_per_atom": 0.041, "energy_above_hull_meV_per_atom": 465, "cohesive_energy_eV_per_atom": 5.05, "band_gap_eV": 2.37, "gap_is_direct": false, "least_direct_gap_eV": 2.4, "density_g_per_cm3": 1.86, "volume_Å3_per_atom": 10.77, "magnetic_order": "none", "covalent_groups_of_non_metals_per_formula_unit": {"C6H3N3O2S": 1}, "dimensions_of_bonding": 0, "is_polar": false, "nearest_neighbours_Å": {"C–H": 1.08, "O–N": 1.23, "C–N": 1.34, "N–S": 1.61}, "neighbours": {"C1, C2 and C3": "1 N at 1.34 to 1.45 Å and 2 C at 1.38 to 1.44 Å", "C4, C5 and C6": "1 H at 1.08 Å and 2 C at 1.37 to 1.41 Å (C–C–C 118 to 121°)", "H1, H2 and H3": "1 C at 1.08 Å", "O1 and O2": "1 N at 1.23 Å", "N1": "2 O at 1.23 Å (124° apart) and 1 C at 1.45 Å", "N2 and N3": "1 C at 1.34 Å and 1 S at 1.61 to 1.62 Å (C–N–S 106 to 107°)", "S": "2 N at 1.61 and 1.62 Å (101° apart)"}, "lowest_mixture_of_other_formulas": [{"formula": "C", "share_of_atoms": 0.333}, {"formula": "C3H3O3N3", "space_group": "C2/c", "share_of_atoms": 0.267, "formation_energy_eV_per_atom": -0.711, "structure_is_from": "the Materials Project"}, {"formula": "(NH4)2SO4", "space_group": "Pna2_1", "share_of_atoms": 0.25, "formation_energy_eV_per_atom": -0.92, "structure_is_from": "the Materials Project"}, {"formula": "N2", "space_group": "P4_2/mnm", "share_of_atoms": 0.1, "formation_energy_eV_per_atom": -0.047, "structure_is_from": "the Materials Project"}, {"formula": "S", "share_of_atoms": 0.05}], "energy_above_that_mixture_meV_per_atom": 465}, "measured": ["The calculation began from the structure of COD 7216997 (doi:10.1039/c4ra03342f).", "Measured: volume 11.31 Å³/atom (150 K, diffraction)."], "structure": {"cell": {"a": 4.596, "b": 9.771, "c": 14.515, "beta": 97.39}, "sites": [["C", "4e", 0.0194, 0.1591, 0.4135], ["C", "4e", 0.1058, 0.6072, 0.176], ["C", "4e", 0.1103, 0.7216, 0.5533], ["C", "4e", 0.3449, 0.6606, 0.6059], ["C", "4e", 0.3452, 0.672, 0.2293], ["C", "4e", 0.4614, 0.7132, 0.6934], ["H", "4e", 0.3517, 0.1618, 0.7682], ["H", "4e", 0.4408, 0.5704, 0.5787], ["H", "4e", 0.4348, 0.6309, 0.2962], ["O", "4e", 0.1548, 0.5746, 0.4318], ["O", "4e", 0.2297, 0.2043, 0.0768], ["N", "4e", 0.0047, 0.6628, 0.4636], ["N", "4e", 0.024, 0.5086, 0.8004], ["N", "4e", 0.2395, 0.0815, 0.4545], ["S", "4e", 0.2766, 0.5437, 0.884]], "relaxed_in": "r²SCAN+rVV10", "before_relaxation": {"source": "a measured one from the Crystallography Open Database", "space_group": "P2_1/c", "cell": {"a": 4.617, "b": 9.988, "c": 14.873, "beta": 98.4}, "sites": [["C", "4e", 0.0158, 0.1587, 0.4125], ["C", "4e", 0.1097, 0.609, 0.1757], ["C", "4e", 0.112, 0.7237, 0.5554], ["C", "4e", 0.3431, 0.6623, 0.6076], ["C", "4e", 0.3481, 0.6746, 0.2291], ["C", "4e", 0.4604, 0.7133, 0.6946], ["H", "4e", 0.3798, 0.1683, 0.7705], ["H", "4e", 0.4265, 0.5844, 0.5853], ["H", "4e", 0.4275, 0.6412, 0.2873], ["O", "4e", 0.1532, 0.5815, 0.4349], ["O", "4e", 0.2309, 0.2071, 0.0732], ["N", "4e", 0.0042, 0.6671, 0.4661], ["N", "4e", 0.0182, 0.5049, 0.8014], ["N", "4e", 0.2362, 0.0823, 0.4537], ["S", "4e", 0.2712, 0.5401, 0.8846]]}}, "notes_on_the_results": {"notes": ["The strongest bonds, judged by their lengths, form separate C₆H₃O₂N₃S groups, and the shortest contact between those is H–O at 2.36 Å. Between atoms other than H it is O–N at 2.92 Å.", "No moments survive from a start with parallel spins.", "The band gap is indirect, from the zone-boundary point k = (0.5, 0.5, 0) to a point near k = (0.4, 0.06, 0.08). The least direct gap lies at a point near k = (0.5, 0.46, 0). Here k is in the reciprocal axes of the conventional cell."]}, "run_times": {"relaxation_and_ground_state": ["The learned potential PET-MAD, first guess at the structure, which DFT may not use (60 atoms): 32 s on 4 vCPUs (Intel Xeon).", "r²SCAN+rVV10 single point (60 atoms, 16 k-points, spin-polarised): 10 s on 16 vCPUs (AMD EPYC).", "r²SCAN+rVV10 relaxation, 2 runs (60 atoms): 14 s (72 k-points, 2 steps) and 48 s (16 k-points, 15 steps) on 16 vCPUs.", "r²SCAN+rVV10 single point with band energies, 3 runs (60 atoms, 20 k-points): from 11 s (bands at 24 k-points) to 42 s (bands at 45 k-points) on 16 vCPUs, summing to 83 s.", "Together these used 43 vCPU-minutes."]}}